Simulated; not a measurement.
{"formula": "MgZn3Al2", "space_group": "C2/c", "property": "relaxed structure and formation energy", "method": {"name": "r²SCAN", "program": "dft", "known_error": "On alloys and other crystals with few anions or none in our tests, it missed measured formation enthalpies by 0.05 eV per atom and volumes by 1.5% on average. Its competing phases and elements may have used any of our builds. Put on one zero, their energies agreed within 0.13 meV per atom in nine of ten, but about one magnetic run in fifty ended in another state."}, "notes": ["A learned potential took the relaxation's first steps, and DFT finished it. No distortion of lower symmetry was looked for, except any that an order of spins or orbitals brings, so the crystal may be unstable against one.", "The hull is built from a list of measured and predicted phases of these elements, in the same method. Most of those were relaxed by a learned potential and then loosely by DFT, which in a few left the potential's cell as it was.", "The states at the Fermi level are averaged over about 0.1 eV.", "A label such as Zn1 counts that element's sites, in the structure's order.", "The formation energy is relative to hcp Mg, hcp Zn and fcc Al.", "Our list of phases has no other structure of this formula, so none was compared."], "structure": {"cell": {"a": 4.903, "b": 8.572, "c": 9.326, "beta": 100.05}, "sites": [["Mg", "4e", 0, 0.5723, 0.25], ["Zn", "4e", 0, 0.9081, 0.25], ["Zn", "8f", 0.2373, 0.0857, 0.4972], ["Al", "4c", 0.25, 0.25, 0], ["Al", "4e", 0, 0.2432, 0.25]], "relaxed_in": "r²SCAN", "before_relaxation": {"source": "a calculated one from the Alexandria database", "space_group": "C2/c", "cell": {"a": 5.017, "b": 8.603, "c": 9.441, "beta": 100.43}, "sites": [["Mg", "4e", 0, 0.5735, 0.25], ["Zn", "4e", 0, 0.9094, 0.25], ["Zn", "8f", 0.2415, 0.0858, 0.4976], ["Al", "4c", 0.25, 0.25, 0], ["Al", "4e", 0, 0.2424, 0.25]]}}, "values": {"formation_energy_eV_per_atom": 0.032, "energy_above_hull_meV_per_atom": 117, "cohesive_energy_eV_per_atom": 2.19, "band_gap_eV": 0.0, "states_at_fermi_level_per_eV_per_atom": 0.29, "unenhanced_sommerfeld_coefficient_mJ_per_K2_per_mol_of_atoms": 0.69, "density_g_per_cm3": 4.72, "volume_Å3_per_atom": 16.08, "magnetic_order": "none", "dimensions_of_bonding": 3, "is_polar": false, "nearest_neighbours_Å": {"Zn–Al": 2.75, "Mg–Al": 2.82}, "neighbours": {"Mg": "5 Al (1 at 2.82, 2 at 2.86 and 2 at 2.87 Å) and 7 Zn (6 at 2.83 and 1 at 2.88 Å) [cuboctahedron]", "Zn1": "5 Al (2 at 2.79, 2 at 2.83 and 1 at 2.87 Å), 4 Zn (2 at 2.81 and 2 at 2.84 Å) and 3 Mg (2 at 2.83 and 1 at 2.88 Å) [cuboctahedron]", "Zn2": "5 Al (1 at 2.75, 1 at 2.78 and 3 at 2.88 Å), 5 Zn at 2.76 to 2.96 Å and 2 Mg at 2.83 Å [cuboctahedron]", "Al1": "8 Zn (2 at 2.78, 2 at 2.79 and 4 at 2.88 Å), 2 Al at 2.82 Å and 2 Mg at 2.87 Å [cuboctahedron]", "Al2": "7 Zn at 2.75 to 2.88 Å, 2 Al at 2.82 Å and 3 Mg (1 at 2.82 and 2 at 2.86 Å) [cuboctahedron]"}, "lowest_mixture_of_other_formulas": [{"formula": "MgZn2", "space_group": "P6_3/mmc", "share_of_atoms": 0.357, "formation_energy_eV_per_atom": -0.165, "structure_is_from": "the Materials Project"}, {"formula": "Al", "share_of_atoms": 0.333}, {"formula": "Mg2Zn11", "space_group": "Pm-3", "share_of_atoms": 0.309, "formation_energy_eV_per_atom": -0.084, "structure_is_from": "the Materials Project"}], "energy_above_that_mixture_meV_per_atom": 117}, "notes_on_the_results": {"notes": ["No lower state came from starting with parallel spins."]}, "run_times": {"relaxation_and_ground_state": ["The learned potential PET-MAD, first guess at the structure, which DFT may not use (12 atoms): 14 s on 4 vCPUs (Intel Xeon).", "r²SCAN single point, 2 runs (12 atoms): 6 s (196 k-points, light settings) and 7 s (48 k-points, spin-polarised) on 4 vCPUs (AMD EPYC).", "r²SCAN single point, 3 runs (12 atoms): from 7 s (196 k-points, spin-polarised, light settings) to 10 s (500 k-points) on 16 vCPUs (AMD EPYC), summing to 26 s.", "r²SCAN relaxation, 2 runs (12 atoms, 5 steps): 10 s (245 k-points) and 14 s (500 k-points) on 16 vCPUs (AMD EPYC).", "r²SCAN single point with band energies (12 atoms, 256 k-points, bands at 330 k-points): 8 s on 16 vCPUs (AMD EPYC).", "Together these used 17 vCPU-minutes."]}}